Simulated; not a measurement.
{"formula": "Y6Zn5Al", "space_group": "Cmmm", "property": "orbital make-up of the electronic states", "method": {"name": "r²SCAN, with Löwdin's projections of the states", "program": "our DFT code", "known_error": "In our tests on 61 crystals, our DFT code and VASP agreed within 0.05 eV on a centre and 1 point on a share nine times in ten, but another choice of orbitals often changes a share by 10 to 60% of itself, and typically moves a centre by 0.1 eV, or by 0.3 for an early metal's d and 0.7 for a metal's p."}, "notes": ["Our DFT code projects the states on free atoms' orbitals, made orthogonal by Löwdin's method, and our own script averages over energy, so counts and shares are approximate.", "A shell's centre is the mean energy of the middle 80% of its filled states, over all its element's atoms, and its marks are the means around their 10% and 90% points. Its count includes its share of the bonds, so a formally empty shell has one too.", "In our tests against measurement (in arXiv:1505.05245 and arXiv:2007.11150), r²SCAN put the d states of Zn and Cd 1.6 to 3.2 eV too high.", "Energies are from the Fermi level, and states are counted down to −17 eV. A shell may have gaps between its marks, so its centre is a mean and needn't be a level. Weight in a distant band can pull a mark far out, and the centre too.", "Densities of states are of both spins, and are converged to about 5%, except beside narrow peaks and in dips. Those at the Fermi level are averaged over about 0.1 eV, so beside a steep edge they take in its tail.", "The rest of the states lies in shells that aren't named, such as most elements' outer s, or in no orbital, as between the atoms. Most metals' empty p shells aren't projected on, so their neighbours' counts and shares take in part of that weight.", "The d shell of Y is wide enough to take in part of the neighbours' states, so its weight in the filled states and at the Fermi level can be too high."], "structure": {"cell": {"a": 5.047, "b": 15.161, "c": 7.161}, "sites": [["Y", "4k", 0, 0, 0.2461], ["Y", "8n", 0, 0.3318, 0.2486], ["Zn", "2b", 0.5, 0, 0], ["Zn", "4i", 0, 0.1652, 0], ["Zn", "4j", 0, 0.1642, 0.5], ["Al", "2c", 0.5, 0, 0.5]], "relaxed_in": "r²SCAN", "starting_structure": "a calculated one from the Alexandria database"}, "values": {"filled_shells": {"Y 4d": {"electrons_per_atom": 2.4, "centre_eV": -1.75, "lower_mark_eV": -4.7, "upper_mark_eV": -0.2}, "Zn 3d": {"electrons_per_atom": 9.9, "centre_eV": -7.19, "lower_mark_eV": -7.3, "upper_mark_eV": -7.1}, "Al 3p": {"electrons_per_atom": 2.7, "centre_eV": -1.8, "lower_mark_eV": -4.4, "upper_mark_eV": -0.5}}, "states_at_the_fermi_level_per_eV_per_atom": 0.86, "mean_states_per_eV_per_atom_in_ranges_from_the_fermi_level": {"−1.5 to 0 eV": 0.67, "−0.3 to 0 eV": 0.78, "0 to 0.3 eV": 0.76, "0 to 1.5 eV": 0.67}, "shares_at_the_fermi_level_percent": {"Y 4d": 78, "Al 3p": 3, "Zn 3d": 1, "the rest": 17}, "states_at_the_fermi_level_per_eV_per_atom_of_its_element": {"Y 4d": 1.35, "Zn 3d": 0.024, "Al 3p": 0.34}}, "ground_state": {"method": "r²SCAN", "program": "our DFT code", "energy_above_hull_meV_per_atom": 4, "magnetic_order": "none"}, "notes_on_the_results": {"notes": ["Within 1.5 eV of the Fermi level the density of states, per eV and atom and averaged over about 0.1 eV, is highest (1.27) at +1.45 eV. Within 1.5 eV of the Fermi level it is lowest (0.24) at +0.85 eV."]}, "run_times": {"this_property": ["Our DFT code, r²SCAN single point with density of states (12 atoms, 320 k-points, 1,764-point k-mesh for the density of states): 42 s on 16 vCPUs (AMD EPYC)."]}}